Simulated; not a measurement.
{"formula": "BaY4Si5O17", "space_group": "P2_1/m", "property": "effective masses", "method": {"name": "r²SCAN without spin–orbit coupling or phonons, as the bare bands' conductivity masses, averaged over each edge's carriers at 300 K", "program": "The DFT code and BoltzTraP2 26.3.1", "known_error": "We have no test on bands as narrow as its holes', whose masses depend strongly on the functional, and whose real carriers often hop as small polarons, while in our tests the electrons' masses of 12 semiconductors were 8% off HSE06's."}, "notes": ["A carrier's mass is the harmonic mean over directions.", "The distance to the next band is the least at one k-point, among the states within 0.1 eV of the edge.", "A density-of-states mass gives the effective density of states at 300 K, and can lie under the conductivity mass where a band isn't parabolic.", "Coordinates of k are in the reciprocal axes of the conventional cell.", "The remaining notes are on the crystal's structure and ground state.", "The gap in r²SCAN is typically 20 to 30% too narrow, by our tests."], "structure": {"cell": {"a": 5.542, "b": 19.794, "c": 6.881, "beta": 106.65}, "sites": [["Ba", "2e", 0.2433, 0.25, 0.3107], ["Y", "4f", 0.3011, 0.0389, 0.6182], ["Y", "4f", 0.3523, 0.6584, 0.0185], ["Si", "2e", 0.0644, 0.25, 0.7807], ["Si", "4f", 0.1968, 0.0608, 0.0956], ["Si", "4f", 0.2284, 0.6358, 0.4927], ["O", "2a", 0, 0, 0], ["O", "2e", 0.3559, 0.25, 0.9186], ["O", "2e", 0.8665, 0.25, 0.9142], ["O", "4f", 0.0184, 0.1837, 0.6304], ["O", "4f", 0.0437, 0.1284, 0.1151], ["O", "4f", 0.1031, 0.5635, 0.5188], ["O", "4f", 0.3624, 0.6735, 0.703], ["O", "4f", 0.3696, 0.0732, 0.9412], ["O", "4f", 0.3741, 0.0342, 0.3131], ["O", "4f", 0.4194, 0.6295, 0.3516]], "relaxed_in": "r²SCAN", "starting_structure": "a calculated one from the Materials Project"}, "values": {"electron_mass_mₑ": 0.51, "electron_masses_by_direction_mₑ": {"at 6° from [101]": 0.5, "along b": 0.51, "at 7° from [10−1]": 0.53}, "electron_density_of_states_mass_mₑ": 0.51, "effective_density_of_conduction_states_at_300_K_per_cm3": 9e+18, "conduction_bottom_at": "Γ", "distance_to_the_next_conduction_band_eV": 0.21, "hole_mass_mₑ": 14, "hole_masses_by_direction_mₑ": {"at 7° from [10−1]": 8.9, "at 6° from [101]": 17, "along b": 23}, "hole_density_of_states_mass_mₑ": 12, "effective_density_of_valence_states_at_300_K_per_cm3": 1.1e+21, "valence_top_at": "zone-boundary point k = (0, 0, 0.5)", "distance_to_the_next_valence_band_eV": 0.0}, "ground_state": {"method": "r²SCAN", "program": "dft", "energy_above_hull_meV_per_atom": 0, "magnetic_order": "none"}, "notes_on_the_results": {"notes": ["Two bands meet at the valence top."]}, "run_times": {"this_property": ["r²SCAN single point with band energies, 6 runs (54 atoms, 12 k-points): from 32 s (bands at 33 k-points) to 2.3 min (bands at 320 k-points) on 16 vCPUs (AMD EPYC), summing to 9.4 min.", "BoltzTraP2, band interpolation and Boltzmann transport (54 atoms, 14 bands, 420 irreducible k-points): 21 s on 4 vCPUs (AMD EPYC).", "Together these used 2.5 vCPU-hours."]}}